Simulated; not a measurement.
{"formula": "Zn2MoO4(Se0.7Te0.3O3)", "space_group": "P2_1", "property": "random alloy", "of": {"alloy": "Zn2MoO4(Se1-xTexO3)", "x": 0.3}, "method": {"name": "r²SCAN on a special quasirandom cell of 110 atoms, at 0 K and without the entropy of mixing; the gap is HSE06's without spin–orbit coupling, self-consistent on one k-point, plus what a dense mesh adds in the end members, and with degenerate band edges averaged", "program": "The DFT code, and icet 4.0 for the arrangement"}, "notes": ["In our tests two codes' mixing energies differed by up to 1.3 meV per atom, which here would be 0.07 eV in the interaction parameter.", "The cell holds only 3 Te atoms, so it is a rough stand-in for a random alloy, above all for the bowing.", "The distances are means over each shared site's 3 nearest atoms.", "Coordinates of k are in the reciprocal axes of the conventional cell."], "structure": {"cell": {"a": 5.148, "b": 8.339, "c": 7.256, "beta": 98.99}, "sites": [["Zn", "2a", 0.0305, 0, 0.2693], ["Zn", "2a", 0.4429, 0.1766, 0.9843], ["Mo", "2a", 0.4262, 0.6662, 0.4832], [{"Se": 0.7, "Te": 0.3}, "2a", 0.0309, 0.8821, 0.8773], ["O", "2a", 0.1734, 0.3438, 0.952], ["O", "2a", 0.2047, 0.6992, 0.8766], ["O", "2a", 0.2221, 0.5157, 0.5528], ["O", "2a", 0.2497, 0.8465, 0.4485], ["O", "2a", 0.257, 0.9814, 0.049], ["O", "2a", 0.2907, 0.1893, 0.3418], ["O", "2a", 0.4848, 0.1082, 0.7331]], "relaxed_in": "r²SCAN", "starting_structure": "one between the relaxed Zn2MoO4(SeO3) and Zn2MoO4(TeO3), both begun in the structure of Zn2MoO4(SeO3), which is a measured one from the Crystallography Open Database"}, "values": {"band_gap_eV": 5.05, "band_gap_with_spin_orbit_eV": 5.05, "gap_type": "direct", "valence_top_at": "near k = (0.01, 0.17, −0.05)", "conduction_bottom_at": "near k = (0.01, 0.17, −0.05)", "gaps_to_the_conduction_edge_at_other_points_eV": {"zone-boundary point k = (0, 0.5, 0.5)": 5.12}, "bowing_at_this_x_eV": 0.73, "end_members_gaps_in_this_structure_eV": {"Zn2MoO4(SeO3)": 5.35, "Zn2MoO4(TeO3)": 4.86}, "mixing_energy_meV_per_atom": -0.5, "interaction_parameter_eV_per_shared_site": -0.026, "formation_energy_eV_per_atom": -1.645, "density_g_per_cm3": 4.67, "volume_Å3_per_atom": 13.98, "volume_above_vegards_law_percent": 0.0, "mean_nearest_neighbour_distances_Å": {"Se–O": 1.72, "Te–O": 1.89}}, "ground_state": {"method": "r²SCAN", "program": "dft", "energy_above_hull_meV_per_atom": 0}, "notes_on_the_results": {"notes": ["The structure is the supercell's average, in Zn2MoO4(SeO3)'s symmetry, and the atoms lie up to 0.17 Å from its sites. A learned potential took the relaxation's first steps, and DFT finished it.", "The formation energy is relative to hcp Zn, bcc Mo, trigonal Se, trigonal Te and O₂ molecules.", "The ZnMoO₄ on the hull lies 2 meV per atom below a measured form, which is in space group P-1 (COD 1528282)."], "on_the_method": {"known_error": "In our tests on 35 oxides of early transition metals to which it gave over 4 eV, HSE06's gap was always wider than the measured one, mostly an edge of absorption, by 1.0 eV on average."}}, "run_times": {"this_property": ["The learned potential PET-MAD, first guess at the structure, which DFT may not use, 2 runs (22 atoms): 18 to 19 s each on 4 vCPUs (AMD EPYC).", "r²SCAN single point (22 atoms, 36 k-points, spin-polarised): 33 s on 4 vCPUs (AMD EPYC).", "r²SCAN single point (22 atoms, 126 k-points): 12 s on 16 vCPUs (AMD EPYC).", "r²SCAN relaxation (22 atoms, 36 k-points, 6 steps): 14 s on 16 vCPUs (AMD EPYC).", "r²SCAN single point with band energies (22 atoms, 36 k-points, bands at 94 k-points): 38 s on 16 vCPUs (Intel Xeon).", "r²SCAN single point with band energies, 2 runs (22 atoms, 36 k-points): 16 s (bands at 8 k-points) and 17 s (bands at 12 k-points) on 4 vCPUs (AMD EPYC).", "r²SCAN single point, 4 runs (22 atoms): from 21 s (40 k-points) to 40 s (36 k-points, spin-polarised) on 4 vCPUs (AMD EPYC), summing to 2.0 min.", "r²SCAN single point (22 atoms, 120 k-points): 15 s on 16 vCPUs (AMD EPYC).", "r²SCAN relaxation, 3 runs: from 12 s (22 atoms, 20 k-points, 7 steps) to 70 s (110 atoms, 2×2×2 k-mesh, 6 steps) on 16 vCPUs (AMD EPYC), summing to 1.7 min.", "r²SCAN single point with band energies, 2 runs: 25 s (110 atoms, 1 k-point, bands at 3 k-points) and 28 s (22 atoms, 36 k-points, bands at 95 k-points) on 16 vCPUs (AMD EPYC).", "r²SCAN single point with band energies, 3 runs (22 atoms): from 9 s (5 k-points, bands at 2 k-points) to 17 s (36 k-points, bands at 14 k-points) on 4 vCPUs (AMD EPYC), summing to 36 s.", "The learned potential PET-MAD, relaxations of the shaken end members, with the choice of their supercell (110 atoms): 1.8 min on 4 vCPUs (AMD EPYC).", "HSE06 single point with band energies, 4 runs (22 atoms, bands at 2 k-points): from 23 s (5 k-points) to 43 s (20 k-points) on 16 vCPUs (AMD EPYC), summing to 2.0 min.", "icet and the learned potential PET-MAD, search for a special quasirandom structure, and its relaxation to start DFT from (110 atoms): 2.2 min on 4 vCPUs (AMD EPYC).", "r²SCAN+SOC single point with band energies, 2 runs (22 atoms, 5 k-points, bands at 2 k-points): 27 to 30 s each on 4 vCPUs (AMD EPYC).", "HSE06 single point with unfolded bands (110 atoms, 1 k-point, bands at 2 k-points): 25 min on 16 vCPUs (AMD EPYC).", "Together these used 8.9 vCPU-hours.", "Its runs, timed or not, include those on its pure end members."]}}